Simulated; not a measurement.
{"material": "amorphous SiO₂/largely crystalline HfO₂ with an oxide layer of 50% Ba and 50% Po", "family": "dipole layers between amorphous silica and largely crystalline hafnia", "design": {"dopant": "Ba", "codopant": "Po", "share": 50}, "added_cations_1e14_per_cm2": {"Ba": 3.63, "Po": 3.63}, "method": "Learned potentials made this structure. NEP89 quenched the two films, and PET-MAD relaxed them, and then, with every mass set to 25 u, melted the middle of the stack at 5000 K, held it at 3200 K for 4.5 ps, cooled it to 1400 K in 9 ps and then to 100 K, and relaxed it. r²SCAN at 500 eV (PAW, Γ point, dipole correction) then relaxed it for up to 12 steps, towards 0.12 eV/Å. Atoms tagged 0 stayed where the potentials put them, and those tagged 2 moved as one body. The undoped stacks' and crystalline oxides' values were calculated beforehand in the DFT code, with the same PAW files. A threshold shift is the vacuum step of a blank, which is the same stack with a layer of HfO₂, less this stack's.", "check_against_measurements": "This method missed its check: for six elements, differences between mean shifts were 0.32 V off, where 0.25 was allowed and predicting no change gives 0.44. That supports a large change's direction, and not its size. The other quantities are unchecked. No measured shift was compared for Ba. No measured shift was compared for Po.", "limits": "There is no silicon channel, gate metal or fixed charge, and the layer was put at the interface by hand. The potentials have no explicit long-range electrostatics. PET-MAD's energies favour large dipoles more than r²SCAN's do, so it probably exaggerates differences between layers. The slab's free faces can set its gap. The melt's height is fixed by an assumed volume for each oxide, which the added thickness mostly repeats.", "note": "This is one small glass. Its step scatters from glass to glass by 0.6 to 1.2 V, depending on the layer, so only the mean of many is a prediction. A state's shares are as the DFT code divides it among the atoms, and another division would give other shares.", "zero_of_the_shifts": "The blank only adds HfO₂ to HfO₂, which should shift nothing, yet its vacuum step lies 0.26 ± 0.05 V from that of the stack with no layer, for an unknown cause. So the zero of these shifts is unsure by about that much, and those from the blank were mostly more negative than the measured ones.", "threshold_shift_of_all_cells_V": {"mean": -1.152, "standard_error": 0.073, "cells": 127, "mean_from_the_stack_with_no_layer": -0.888}, "r2SCAN": {"vacuum_step_hafnia_less_silica_eV": -1.852, "slab_gap_eV": 3.492, "highest_filled_state_shares": {"O": 0.93, "Si": 0.0, "Hf": 0.05, "Ba": 0.02, "Po": 0.0}, "lowest_empty_state_shares": {"O": 0.47, "Si": 0.02, "Hf": 0.01, "Ba": 0.01, "Po": 0.5}, "threshold_shift_V": 1.104, "largest_force_left_eV_per_angstrom": 0.09, "dopants": {"Ba": {"effective_coordination_number": 6.37, "oxygen_bond_angstrom": 2.724, "share_of_its_oxygens_on_Si": 0.54, "share_of_its_oxygens_on_Hf": 0.42}, "Po": {"effective_coordination_number": 3.62, "oxygen_bond_angstrom": 2.091, "share_of_its_oxygens_on_Si": 0.46, "share_of_its_oxygens_on_Hf": 0.23}}, "Si_O_Si_bridges": 42, "oxygens_on_one_Si": 13, "O_O_bonds": 0}, "structure_from_the_learned_potentials": {"cell_angstrom": [10.5, 10.5, 30.0], "elements": "O Si Si O Si Si O O O O O O O O Si Si O Si O O Si O Si O O O O O O O O O Si Si Si Si O Si O O O O O O O O O Si Si Si O O Si O Si Si Si O O Si O Si O O O O O O O O Si O O O O Hf O Hf Hf O O Hf O O Hf O O O O O O O O O Hf O O O O Hf Hf O Hf Hf Hf O O Hf O Hf O O Hf Hf Hf O Hf O Hf Hf O Hf O O O O O O O O O O O O Hf O O Hf O O Hf Hf O O Ba Po Po O Ba O Po O O O O Ba O O O Ba O Po O O", "tags": "00111101010010011110101010000111100000111001111110000100010111100000100121211221211121122222111212121221122221222221121211111112212111122221121211111111111111111111", "positions_angstrom": [[3.792, 8.636, 7.876], [7.759, 6.128, 6.143], [9.532, 1.027, 9.595], [4.215, 0.643, 15.626], [0.291, 8.603, 9.216], [3.042, 8.965, 10.589], [2.529, 9.743, 5.947], [4.076, 4.979, 10.072], [0.84, 8.974, 7.75], [9.772, 7.312, 9.277], [9.82, 1.981, 8.278], [0.315, 0.647, 6.258], [1.716, 8.27, 9.95], [5.934, 2.507, 5.852], [5.158, 8.145, 8.617], [5.057, 1.595, 12.32], [8.721, 3.061, 11.876], [3.177, 1.278, 9.262], [7.988, 0.938, 10.128], [5.305, 6.587, 8.235], [3.311, 1.924, 16.067], [7.894, 6.068, 7.754], [2.801, 7.719, 15.936], [7.062, 10.428, 5.807], [6.721, 3.133, 9.926], [6.581, 5.103, 5.695], [7.075, 1.338, 8.005], [5.059, 8.904, 5.569], [7.426, 7.683, 5.734], [4.595, 8.356, 10.179], [7.791, 4.0, 16.201], [7.886, 7.432, 13.07], [7.754, 3.95, 10.852], [0.003, 4.905, 6.282], [1.467, 10.311, 7.032], [2.9, 5.617, 6.076], [6.392, 8.9, 7.875], [5.436, 4.038, 6.16], [2.502, 4.652, 12.132], [9.549, 5.495, 14.588], [9.649, 0.726, 13.061], [0.161, 3.307, 6.128], [8.515, 2.015, 5.956], [6.954, 4.792, 12.0], [5.472, 9.079, 14.117], [0.01, 1.68, 10.746], [2.736, 2.686, 10.009], [10.014, 2.066, 12.244], [6.392, 1.545, 9.496], [7.073, 1.446, 6.386], [10.377, 5.223, 7.881], [4.625, 1.343, 8.584], [3.629, 8.592, 6.24], [8.703, 4.97, 10.0], [6.535, 8.962, 6.236], [9.963, 1.967, 6.658], [4.356, 5.309, 8.5], [4.432, 3.01, 11.922], [9.2, 5.596, 5.561], [3.339, 3.816, 11.028], [3.02, 0.057, 10.363], [4.255, 10.036, 14.424], [9.977, 9.965, 9.537], [1.372, 5.433, 5.608], [4.016, 4.548, 5.489], [2.956, 5.472, 7.701], [5.168, 4.098, 7.775], [2.117, 0.875, 8.105], [0.55, 2.895, 13.16], [3.246, 7.139, 5.668], [9.157, 5.873, 8.734], [6.314, 1.908, 13.344], [4.386, 7.481, 24.511], [4.318, 4.198, 20.784], [0.888, 10.295, 24.466], [6.171, 0.068, 20.343], [2.753, 9.41, 18.798], [0.888, 3.676, 22.976], [4.388, 8.927, 22.989], [9.783, 4.048, 18.461], [6.14, 5.09, 22.495], [2.403, 5.184, 20.319], [0.571, 6.345, 19.893], [4.136, 7.822, 16.918], [4.387, 3.675, 22.978], [5.822, 6.641, 19.173], [1.874, 1.558, 16.715], [6.14, 10.34, 22.505], [0.887, 5.041, 24.451], [7.885, 10.295, 24.466], [7.89, 5.042, 24.451], [2.638, 5.089, 22.495], [7.914, 3.84, 20.865], [9.684, 8.852, 18.914], [2.833, 0.071, 20.447], [7.885, 2.237, 24.507], [8.089, 6.278, 20.34], [7.885, 7.482, 24.51], [5.642, 4.767, 14.382], [6.137, 6.337, 24.081], [7.864, 7.778, 19.054], [4.386, 2.235, 24.509], [0.888, 8.929, 22.992], [1.049, 2.666, 18.147], [9.358, 5.086, 16.572], [2.638, 2.56, 22.694], [9.638, 7.814, 22.7], [7.888, 8.928, 22.99], [9.636, 10.341, 22.51], [6.314, 5.055, 20.363], [6.137, 7.814, 22.698], [2.637, 10.342, 22.507], [9.637, 6.336, 24.081], [9.636, 1.094, 24.09], [2.637, 6.337, 24.081], [0.984, 9.434, 20.768], [9.622, 4.893, 20.305], [0.888, 2.237, 24.506], [9.56, 10.4, 20.302], [6.137, 1.09, 24.088], [4.451, 9.168, 20.78], [1.17, 8.07, 18.92], [8.558, 6.636, 17.553], [4.063, 0.53, 13.076], [0.844, 3.899, 20.875], [10.222, 8.673, 11.864], [7.906, 1.032, 20.297], [9.636, 2.562, 22.696], [4.392, 10.293, 24.463], [5.995, 3.854, 18.853], [4.388, 5.041, 24.452], [2.996, 6.94, 19.543], [1.521, 7.734, 16.98], [2.431, 1.702, 19.402], [4.487, 8.188, 18.847], [9.638, 5.089, 22.494], [6.136, 2.562, 22.695], [7.886, 3.676, 22.977], [2.638, 7.815, 22.699], [4.19, 2.752, 17.131], [4.347, 2.606, 19.201], [2.637, 1.092, 24.089], [7.904, 9.052, 20.846], [0.888, 7.481, 24.51], [5.018, 5.211, 16.747], [1.601, 4.272, 14.269], [7.246, 3.77, 13.895], [5.68, 0.914, 10.951], [4.815, 6.723, 12.899], [0.41, 7.887, 14.199], [9.696, 6.749, 12.861], [2.523, 4.108, 18.697], [5.618, 1.126, 18.721], [2.897, 9.063, 14.875], [6.339, 9.13, 18.755], [7.783, 2.099, 17.95], [4.472, 1.275, 20.865], [3.054, 2.927, 14.759], [0.62, 3.934, 16.285], [7.555, 9.899, 12.432], [2.829, 8.608, 12.17], [1.042, 9.516, 13.146], [3.011, 6.352, 15.091], [10.289, 1.265, 18.985]]}, "structure_after_r2SCAN": {"cell_angstrom": [10.5, 10.5, 30.0], "elements": "O Si Si O Si Si O O O O O O O O Si Si O Si O O Si O Si O O O O O O O O O Si Si Si Si O Si O O O O O O O O O Si Si Si O O Si O Si Si Si O O Si O Si O O O O O O O O Si O O O O Hf O Hf Hf O O Hf O O Hf O O O O O O O O O Hf O O O O Hf Hf O Hf Hf Hf O O Hf O Hf O O Hf Hf Hf O Hf O Hf Hf O Hf O O O O O O O O O O O O Hf O O Hf O O Hf Hf O O Ba Po Po O Ba O Po O O O O Ba O O O Ba O Po O O", "tags": "00111101010010011110101010000111100000111001111110000100010111100000100121211221211121122222111212121221122221222221121211111112212111122221121211111111111111111111", "positions_angstrom": [[3.792, 8.636, 7.876], [7.759, 6.128, 6.143], [9.512, 1.012, 9.574], [4.352, 0.664, 15.493], [0.283, 8.604, 9.213], [3.039, 8.976, 10.551], [2.529, 9.743, 5.947], [4.11, 5.007, 10.066], [0.84, 8.974, 7.75], [9.771, 7.303, 9.302], [9.82, 1.981, 8.278], [0.315, 0.647, 6.258], [1.732, 8.255, 9.909], [5.934, 2.507, 5.852], [5.158, 8.145, 8.617], [5.049, 1.638, 12.269], [8.722, 3.057, 11.819], [3.174, 1.284, 9.245], [7.974, 0.95, 10.122], [5.305, 6.587, 8.235], [3.477, 1.983, 15.882], [7.894, 6.068, 7.754], [2.921, 7.8, 15.736], [7.062, 10.428, 5.807], [6.71, 3.142, 9.885], [6.581, 5.103, 5.695], [7.075, 1.338, 8.005], [5.059, 8.904, 5.569], [7.426, 7.683, 5.734], [4.603, 8.372, 10.174], [7.978, 4.184, 15.967], [8.026, 7.41, 12.946], [7.753, 3.945, 10.803], [0.003, 4.905, 6.282], [1.467, 10.311, 7.032], [2.9, 5.617, 6.076], [6.392, 8.9, 7.875], [5.436, 4.038, 6.16], [2.455, 4.693, 12.0], [9.89, 5.554, 14.355], [9.65, 0.763, 13.084], [0.161, 3.307, 6.128], [8.515, 2.015, 5.956], [6.951, 4.807, 11.924], [5.501, 9.118, 13.913], [0.01, 1.604, 10.746], [2.731, 2.702, 9.959], [10.013, 2.081, 12.219], [6.361, 1.557, 9.466], [7.073, 1.446, 6.386], [10.377, 5.223, 7.881], [4.625, 1.343, 8.584], [3.629, 8.592, 6.24], [8.724, 4.965, 9.99], [6.535, 8.962, 6.236], [9.963, 1.967, 6.658], [4.356, 5.309, 8.5], [4.43, 3.056, 11.869], [9.2, 5.596, 5.561], [3.334, 3.838, 10.963], [3.0, 0.07, 10.349], [4.298, 10.076, 14.281], [9.916, 9.954, 9.45], [1.372, 5.433, 5.608], [4.016, 4.548, 5.489], [2.956, 5.472, 7.701], [5.168, 4.098, 7.775], [2.117, 0.875, 8.105], [0.558, 2.926, 13.102], [3.246, 7.139, 5.668], [9.157, 5.873, 8.734], [6.298, 1.943, 13.304], [4.671, 7.634, 24.228], [4.596, 4.345, 20.504], [1.173, 10.448, 24.183], [6.451, 0.2, 20.065], [3.007, 9.564, 18.522], [1.173, 3.828, 22.693], [4.673, 9.08, 22.706], [9.986, 4.213, 18.221], [6.425, 5.243, 22.211], [2.681, 5.34, 20.05], [0.843, 6.499, 19.667], [4.29, 7.915, 16.661], [4.672, 3.828, 22.695], [6.07, 6.786, 18.895], [2.042, 1.661, 16.556], [6.425, 10.493, 22.221], [1.172, 5.194, 24.168], [8.17, 10.448, 24.182], [8.175, 5.195, 24.168], [2.923, 5.242, 22.212], [8.189, 3.999, 20.591], [9.941, 9.006, 18.658], [3.103, 0.218, 20.172], [8.17, 2.39, 24.224], [8.354, 6.434, 20.04], [8.17, 7.635, 24.226], [5.634, 4.822, 14.265], [6.422, 6.49, 23.798], [8.116, 7.936, 18.766], [4.67, 2.388, 24.226], [1.173, 9.082, 22.708], [1.29, 2.841, 17.969], [9.567, 5.231, 16.348], [2.923, 2.713, 22.41], [9.923, 7.967, 22.416], [8.172, 9.081, 22.707], [9.921, 10.494, 22.226], [6.589, 5.2, 20.078], [6.422, 7.967, 22.415], [2.922, 10.494, 22.223], [9.922, 6.489, 23.798], [9.921, 1.246, 23.807], [2.922, 6.49, 23.798], [1.258, 9.58, 20.501], [9.886, 5.058, 20.058], [1.172, 2.39, 24.222], [9.819, 10.547, 20.047], [6.422, 1.243, 23.805], [4.725, 9.312, 20.489], [1.412, 8.22, 18.711], [8.81, 6.823, 17.252], [4.021, 0.581, 12.975], [1.122, 4.037, 20.572], [10.295, 8.81, 11.715], [8.173, 1.177, 20.022], [9.921, 2.715, 22.412], [4.676, 10.446, 24.18], [6.275, 3.984, 18.581], [4.673, 5.194, 24.168], [3.262, 7.104, 19.302], [1.664, 7.791, 16.785], [2.708, 1.884, 19.186], [4.739, 8.341, 18.569], [9.923, 5.242, 22.21], [6.42, 2.714, 22.412], [8.171, 3.829, 22.693], [2.923, 7.968, 22.416], [4.398, 2.829, 16.896], [4.642, 2.725, 18.955], [2.922, 1.245, 23.806], [8.161, 9.199, 20.562], [1.172, 7.634, 24.227], [5.086, 5.329, 16.613], [1.706, 4.289, 14.138], [7.213, 3.818, 13.795], [5.671, 0.936, 10.919], [4.821, 6.73, 12.719], [0.377, 8.078, 14.092], [9.852, 6.842, 12.694], [2.798, 4.305, 18.404], [5.908, 1.263, 18.445], [2.938, 9.162, 14.736], [6.596, 9.272, 18.454], [8.075, 2.205, 17.656], [4.759, 1.408, 20.594], [3.178, 2.932, 14.558], [0.806, 4.022, 16.114], [7.573, 9.904, 12.366], [2.807, 8.64, 12.128], [1.067, 9.642, 13.023], [3.081, 6.447, 14.865], [10.549, 1.428, 18.77]]}, "run_times": ["melt and quench of 2 cells with the learned potential PET-MAD, 64 runs (164 atoms): 2,503 to 6,316 s each on 4 vCPUs (AMD EPYC, Intel Xeon).", "r²SCAN relaxation, 127 runs (164 atoms): 469 to 2,619 s each on 16 vCPUs (AMD EPYC, Intel Xeon).", "HSE06 single point, 4 runs (164 atoms): 750 to 1,124 s each on 16 vCPUs (AMD EPYC, Intel Xeon)."]}